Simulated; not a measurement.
{"material": "Hf0.5Zr0.5O2 with Ca on 9.38% of the cation sites and compensating vacancies on 4.69% of the O sites, stress-free", "wanted": "its permittivity, stiffness and piezoelectric constants", "series": ["Hf0.5Zr0.5O2 with 3 X on cation sites and 3 anion vacancies, in a cell of 32 formula units, stress-free: the element X changes", "Hf0.5Zr0.5O2 with n Ca on cation sites and n anion vacancies, in a cell of 32 formula units, stress-free: the number n changes", "Fluorite oxides with 3 Ca on cation sites and 3 anion vacancies, in a cell of 32 formula units, stress-free: the host changes"], "method": "Plane-wave PAW DFT in our DFT code, at 0 K, in a neutral periodic cell of 32 formula units, Zr15Hf14Ca3O61, with a smooth cutoff centred at 570 eV (510 in HSE06). Structures were searched with the learned potential PET-MAD, and relaxed on the forces of r²SCAN+rVV10. The cations are in one fixed quasi-random arrangement. Vacancies and guest anions are on the lowest sites that a search of each stress-free phase found. The search for the tetragonal phase leans against forms in which Hf and Zr lose their eighth bond, so such a form can lie lower. The cell's edges are relaxed and its angles held, but for the monoclinic one. Values in r²SCAN, PBEsol, LDA and HSE06 are each relaxed again in that functional, on its own lattice. Gaps are between the last filled and the first empty level on four k-points that include Γ, after a search for lower electronic states. Optical permittivities and Born charges are by perturbation theory, on k-points that our DFT code refines. The ions' harmonic response, the stiffness and the Berry phases are by finite differences on the k-point (¼, ¼, ¼), and in HSE06 on those four points.", "definitions": "Permittivities are relative and at fixed strain, stiffnesses are at fixed field, and piezoelectric constants are the proper ones. All are those of one domain, with no part from moving walls, hopping defects or a change of phase. Axes 1, 2 and 3 are x, y and z, which lie along or near each cell's a, b and c. In the polar phase a is the long axis, and c points along the polarisation as counted from the fluorite structure. The tetragonal phase has a cell like the fluorite's, and its fourfold axis is that of its largest shift, which is usually a. d33f is along c, with the plane across it clamped. A mean is a third of the trace. The effective polar frequency is that at which one vibration with all the Born charges' strength would give the ions' part of the permittivity. The shifts are means along axis 3, for a field or a strain along it, and linearity is tested only there. Coordinations are Hoppe's effective ones.", "known_errors": ["Mean errors of r²SCAN+rVV10 against measurements at room temperature, with marks that were set beforehand: monoclinic and polar fluorites' static permittivity, 17% on 4 values (mark 25%); bulk yttria-stabilised zirconia's static permittivity, 21% on 4 values (mark 20%) and 44% on 1 change with doping, which misses; doped tetragonal and cubic films' static permittivity, 41% on 6 values (mark 25%), which misses; yttria-stabilised zirconia's optical permittivity, 9% on 1 value (mark 10%).", "For HfO2 and its alloys alone, the sizes were off by these amounts: static permittivity −31 to +145% (8 values).", "For ZrO2 and its alloys alone, the sizes were off by these amounts: static permittivity −11 to +27% (6 values); optical permittivity +9% (1 value).", "Laboratories differ by up to about half on these permittivities. Stiffnesses, piezoelectric constants, strained films and uncompensated vacancies weren't checked against measurements.", "Against denser k-meshes, in one or two doped cells, the semilocal permittivities, stiffnesses and e33 moved by 0.2% at most, and the shears' e by under 2%, but the one k-point splits tetragonal HfO2's two equal principal values by up to 6%.", "In 16 polar cells VASP, along our DFT code's patterns of shifts, differed on average by 2.9% in the ions' part of ε33, 3.7% in e33 and 0.6% in C33.", "In 3 doped hafnias, the standard deviation between two or three quasi-random arrangements was 0 to 2% in the monoclinic phase's mean static permittivity, 1 to 5% in the polar one's, 18 to 39% in the tetragonal one's and 7 to 43% in e33.", "In 5 doped zirconias, the standard deviation between two or three quasi-random arrangements was 0 to 1% in the monoclinic phase's mean static permittivity, 1 to 10% in the polar one's, 2 to 7% in the tetragonal one's and 3 to 32% in e33."], "doubts": ["Some of these results are doubtful; see the notes after them."], "phases": {"polar orthorhombic (Pca2₁)": {"mean_static_permittivity": {"r²SCAN+rVV10": 28.8, "r²SCAN": 28.8, "PBEsol": 27.8, "HSE06": 33.3}, "static_permittivity_11_22_33": {"r²SCAN+rVV10": [20.8, 24.1, 41.6], "r²SCAN": [21.2, 25.2, 39.8], "PBEsol": [21.9, 25.4, 36.0], "HSE06": [20.9, 25.4, 53.6]}, "mean_optical_permittivity": {"r²SCAN+rVV10": 4.68, "r²SCAN": 4.66, "PBEsol": 5.09, "HSE06": 4.35}, "e33_C_per_m2": {"r²SCAN+rVV10": -0.65, "r²SCAN": -0.77, "PBEsol": -0.68}, "e31_C_per_m2": {"r²SCAN+rVV10": 1.72, "r²SCAN": 0.7, "PBEsol": 0.83}, "e32_C_per_m2": {"r²SCAN+rVV10": -2.23, "r²SCAN": -2.34, "PBEsol": -1.52}, "e15_C_per_m2": {"r²SCAN+rVV10": 0.24, "r²SCAN": 0.17, "PBEsol": 0.18}, "e24_C_per_m2": {"r²SCAN+rVV10": 0.65, "r²SCAN": 0.53, "PBEsol": 0.69}, "d33_pm_per_V": {"r²SCAN+rVV10": -1.7, "r²SCAN": -1.2, "PBEsol": -1.7}, "d31_pm_per_V": {"r²SCAN+rVV10": 21.3, "r²SCAN": 16.2, "PBEsol": 7.5}, "d32_pm_per_V": {"r²SCAN+rVV10": -18.4, "r²SCAN": -19.1, "PBEsol": -7.3}, "d15_pm_per_V": {"r²SCAN+rVV10": 5.1, "r²SCAN": 4.0, "PBEsol": 3.2}, "d24_pm_per_V": {"r²SCAN+rVV10": 9.0, "r²SCAN": 4.5, "PBEsol": 10.8}, "d33f_pm_per_V": {"r²SCAN+rVV10": -1.47, "r²SCAN": -2.08, "PBEsol": -1.84}, "C11_C22_C33_GPa": {"r²SCAN+rVV10": [298, 344, 374], "r²SCAN": [300, 332, 368], "PBEsol": [301, 336, 357]}, "C23_C13_C12_GPa": {"r²SCAN+rVV10": [128, 113, 151], "r²SCAN": [121, 106, 137], "PBEsol": [124, 112, 138]}, "C44_C55_C66_GPa": {"r²SCAN+rVV10": [65, 49, 77], "r²SCAN": [63, 44, 71], "PBEsol": [64, 54, 78]}, "Hill_bulk_and_shear_moduli_GPa": {"r²SCAN+rVV10": [199, 73], "r²SCAN": [191, 68], "PBEsol": [193, 77]}, "gap_eV": {"r²SCAN+rVV10": 4.1, "r²SCAN": 4.15, "PBEsol": 3.65, "HSE06": 5.3}, "lattice_constants_A": {"r²SCAN+rVV10": [5.242, 5.067, 5.134], "r²SCAN": [5.26, 5.079, 5.147], "PBEsol": [5.237, 5.059, 5.127], "HSE06": [5.25, 5.077, 5.14]}, "no_value": {"LDA": "It relaxed to a structure nearer to the tetragonal phase. It ended 0.32 Å rms from the pure tetragonal phase, with 4 atoms over 0.7 Å from its sites, and 20% of the way to the antipolar phase.", "HSE06": "It's unstable against some strain, so nothing that rests on its stiffness is given."}, "what_explains_them_in_r²SCAN+rVV10": {"volume_per_cation_site_A3": 34.09, "density_g_per_cm3": 7.554, "by_element": {"Ca": {"coordination": 6.5, "bond_A": 2.327, "bader_charge_e": 1.58, "mean_born_charge_e": 2.51, "shift_against_O_pm_per_MV_per_cm": 7.7, "shift_against_O_pm_per_percent_of_strain": -0.91}, "Hf": {"coordination": 6.4, "bond_A": 2.115, "bader_charge_e": 2.72, "mean_born_charge_e": 5.14, "shift_against_O_pm_per_MV_per_cm": 9.83, "shift_against_O_pm_per_percent_of_strain": -0.55}, "Zr": {"coordination": 6.3, "bond_A": 2.135, "bader_charge_e": 2.68, "mean_born_charge_e": 5.27, "shift_against_O_pm_per_MV_per_cm": 10.45, "shift_against_O_pm_per_percent_of_strain": -0.6}, "O": {"coordination": 3.3, "bond_A": 2.134, "bader_charge_e": -1.36, "mean_born_charge_e": -2.6}}, "largest_shear_stress_that_the_held_shape_leaves_GPa": 0.9, "anions'_mean_polar_shift_A": 0.215, "vacancies'_and_guest_anions'_sites": [{"what": "anion vacancy", "bonded_sites": ["Ca", "Hf", "Hf"], "nearest_dopant_A": 2.0, "nearest_vacancy_A": 5.8}, {"what": "anion vacancy", "bonded_sites": ["Hf", "Zr", "Zr"], "nearest_dopant_A": 4.4, "nearest_vacancy_A": 4.8}, {"what": "anion vacancy", "bonded_sites": ["Ca", "Hf", "Zr"], "nearest_dopant_A": 2.0, "nearest_vacancy_A": 4.8}], "effective_polar_frequency_per_cm": 257, "ions'_part_of_the_permittivity_33": {"linear": 36.9, "between fields of ±1 MV/cm": 191.1}, "with_the_ions_clamped": {"e33_C_per_m2": 0.46, "C33_GPa": 422}, "ions'_part_of_e33_C_per_m2": {"linear": -1.1, "between strains of ±0.5%": -1.11}}}, "tetragonal (P4₂/nmc)": {"mean_static_permittivity": {"r²SCAN+rVV10": 25.3, "r²SCAN": 26.6, "PBEsol": 26.7, "LDA": 26.0, "HSE06": 25.0}, "static_permittivity's_principal_values": {"r²SCAN+rVV10": [22.7, 25.7, 27.6], "r²SCAN": [22.5, 26.8, 30.4], "PBEsol": [23.4, 27.5, 29.2], "LDA": [23.3, 25.6, 29.2], "HSE06": [21.4, 25.5, 28.2]}, "mean_optical_permittivity": {"r²SCAN+rVV10": 4.74, "r²SCAN": 4.71, "PBEsol": 5.14, "LDA": 5.15, "HSE06": 4.4}, "Hill_bulk_and_shear_moduli_GPa": {"r²SCAN+rVV10": [204, 76]}, "gap_eV": {"r²SCAN+rVV10": 4.22, "r²SCAN": 4.31, "PBEsol": 3.77, "LDA": 3.7, "HSE06": 5.51}, "lattice_constants_A": {"r²SCAN+rVV10": [5.106, 5.127, 5.118], "r²SCAN": [5.124, 5.139, 5.133], "PBEsol": [5.101, 5.119, 5.112], "LDA": [5.054, 5.076, 5.068], "HSE06": [5.119, 5.131, 5.125]}, "share_of_Hf_and_Zr_with_eight_bonds_of_those_that_vacancies_allow": {"r²SCAN+rVV10": 0.28, "r²SCAN": 0.22, "PBEsol": 0.28, "LDA": 0.33, "HSE06": 0.22}, "note": "In r²SCAN+rVV10 it's nearer to the cubic phase than to the tetragonal one.", "what_explains_them_in_r²SCAN+rVV10": {"volume_per_cation_site_A3": 33.5, "density_g_per_cm3": 7.687, "by_element": {"Ca": {"coordination": 6.7, "bond_A": 2.368, "bader_charge_e": 1.6, "mean_born_charge_e": 2.53, "shift_against_O_pm_per_MV_per_cm": 0.9}, "Hf": {"coordination": 6.7, "bond_A": 2.129, "bader_charge_e": 2.73, "mean_born_charge_e": 5.22, "shift_against_O_pm_per_MV_per_cm": 0.76}, "Zr": {"coordination": 6.8, "bond_A": 2.153, "bader_charge_e": 2.69, "mean_born_charge_e": 5.29, "shift_against_O_pm_per_MV_per_cm": 0.82}, "O": {"coordination": 3.5, "bond_A": 2.152, "bader_charge_e": -1.37, "mean_born_charge_e": -2.62}}, "largest_shear_stress_that_the_held_shape_leaves_GPa": 1.8, "anions'_mean_tetragonal_shift_along_a_b_c_A": [0.06, 0.12, 0.08], "vacancies'_and_guest_anions'_sites": [{"what": "anion vacancy", "bonded_sites": ["Ca", "Zr", "Zr", "Zr"], "nearest_dopant_A": 2.2, "nearest_vacancy_A": 3.6}, {"what": "anion vacancy", "bonded_sites": ["Hf", "Hf", "Zr", "Zr"], "nearest_dopant_A": 4.2, "nearest_vacancy_A": 5.7}, {"what": "anion vacancy", "bonded_sites": ["Ca", "Hf", "Hf", "Zr"], "nearest_dopant_A": 2.2, "nearest_vacancy_A": 3.6}], "effective_polar_frequency_per_cm": 281, "ions'_part_of_the_permittivity_33": {"linear": 19.9, "between fields of ±1 MV/cm": 19.9}}}, "monoclinic (P2₁/c)": {"mean_static_permittivity": {"r²SCAN+rVV10": 17.8, "r²SCAN": 18.2, "PBEsol": 18.7, "LDA": 17.7, "HSE06": 17.6}, "static_permittivity's_principal_values": {"r²SCAN+rVV10": [15.6, 18.3, 19.5], "r²SCAN": [15.9, 18.7, 20.0], "PBEsol": [16.3, 19.2, 20.5], "LDA": [15.5, 18.1, 19.3], "HSE06": [15.6, 18.0, 19.2]}, "mean_optical_permittivity": {"r²SCAN+rVV10": 4.53, "r²SCAN": 4.5, "PBEsol": 4.9, "LDA": 4.92, "HSE06": 4.21}, "Hill_bulk_and_shear_moduli_GPa": {"r²SCAN+rVV10": [195, 86]}, "gap_eV": {"r²SCAN+rVV10": 4.08, "r²SCAN": 4.15, "PBEsol": 3.68, "LDA": 3.62, "HSE06": 5.3}, "lattice_constants_A": {"r²SCAN+rVV10": [5.313, 5.159, 5.184], "r²SCAN": [5.331, 5.174, 5.195], "PBEsol": [5.307, 5.155, 5.182], "LDA": [5.258, 5.113, 5.142], "HSE06": [5.325, 5.174, 5.184]}, "what_explains_them_in_r²SCAN+rVV10": {"angles_deg": [90.0, 90.0, 98.8], "volume_per_cation_site_A3": 35.12, "density_g_per_cm3": 7.334, "by_element": {"Ca": {"coordination": 6.3, "bond_A": 2.323, "bader_charge_e": 1.58, "mean_born_charge_e": 2.5, "shift_against_O_pm_per_MV_per_cm": 0.57}, "Hf": {"coordination": 6.4, "bond_A": 2.114, "bader_charge_e": 2.71, "mean_born_charge_e": 5.08, "shift_against_O_pm_per_MV_per_cm": 0.56}, "Zr": {"coordination": 6.5, "bond_A": 2.132, "bader_charge_e": 2.67, "mean_born_charge_e": 5.16, "shift_against_O_pm_per_MV_per_cm": 0.54}, "O": {"coordination": 3.3, "bond_A": 2.133, "bader_charge_e": -1.36, "mean_born_charge_e": -2.56}}, "largest_shear_stress_that_the_held_shape_leaves_GPa": 0.2, "vacancies'_and_guest_anions'_sites": [{"what": "anion vacancy", "bonded_sites": ["Ca", "Hf", "Zr"], "nearest_dopant_A": 2.1, "nearest_vacancy_A": 2.9}, {"what": "anion vacancy", "bonded_sites": ["Ca", "Hf", "Zr"], "nearest_dopant_A": 2.0, "nearest_vacancy_A": 2.9}, {"what": "anion vacancy", "bonded_sites": ["Hf", "Hf", "Zr"], "nearest_dopant_A": 3.6, "nearest_vacancy_A": 5.5}], "effective_polar_frequency_per_cm": 340, "ions'_part_of_the_permittivity_33": {"linear": 13.8, "between fields of ±1 MV/cm": 13.8}}}}, "changes": {"from": "Hf0.5Zr0.5O2, stress-free", "the polar phase's mean static permittivity": {"r²SCAN+rVV10": 5.9, "r²SCAN": 5.2, "PBEsol": 3.6, "HSE06": 10.6, "methods_agree_on_the_sign": "yes"}, "the polar phase's e33, in C/m²": {"r²SCAN+rVV10": 0.87, "r²SCAN": 0.6, "PBEsol": 0.76, "methods_agree_on_the_sign": "yes"}, "the polar phase's d33 with its plane clamped, in pm/V": {"r²SCAN+rVV10": 2.41, "r²SCAN": 1.4, "PBEsol": 1.98, "methods_agree_on_the_sign": "yes"}, "the tetragonal phase's mean static permittivity": {"r²SCAN+rVV10": -34.9, "r²SCAN": -50.7, "PBEsol": -36.7, "LDA": -20.2, "HSE06": -37.9, "methods_agree_on_the_sign": "yes"}, "the monoclinic phase's mean static permittivity": {"r²SCAN+rVV10": -0.7, "r²SCAN": -0.6, "PBEsol": -0.7, "LDA": -0.8, "HSE06": -0.5, "methods_agree_on_the_sign": "yes"}}, "r²SCAN+rVV10_structure_of_the_polar_phase": {"cell_A": [[10.484, 0.0, 0.0], [0.0, 10.134, 0.0], [0.0, 0.0, 10.269]], "fractional_positions": {"Ca": "0.9890 0.0007 0.9823; 0.7627 0.4900 0.7590; 0.4882 0.4812 0.4821", "Hf": "0.9860 0.9941 0.5041; 0.0229 0.7566 0.2532; 0.9785 0.4946 0.5056; 0.0145 0.2619 0.7512; 0.7544 0.7604 0.4898; 0.7379 0.2611 0.5204; 0.5082 0.7668 0.7686; 0.5169 0.7570 0.2487; 0.4885 0.4989 0.9981; 0.5145 0.2608 0.7520; 0.2652 0.9857 0.2584; 0.2305 0.7560 0.9988; 0.2332 0.7562 0.5079; 0.2525 0.2613 0.9832", "Zr": "0.0105 0.7570 0.7544; 0.9865 0.4837 0.0017; 0.0054 0.2634 0.2689; 0.7586 0.9964 0.7432; 0.7805 0.9757 0.2311; 0.7405 0.7511 0.9913; 0.7632 0.4913 0.2516; 0.7333 0.2611 0.0053; 0.4841 0.9948 0.0068; 0.4841 0.9823 0.5055; 0.4896 0.2561 0.2408; 0.2588 0.9896 0.7547; 0.2681 0.4970 0.7416; 0.2577 0.4993 0.2385; 0.2355 0.2579 0.5011", "O": "0.8558 0.8609 0.8651; 0.8863 0.8563 0.6190; 0.8776 0.8557 0.3706; 0.8858 0.8467 0.1269; 0.9329 0.6030 0.8496; 0.8146 0.5950 0.5680; 0.9237 0.5981 0.3297; 0.8169 0.5885 0.0815; 0.8802 0.3392 0.8903; 0.8865 0.3509 0.6257; 0.8584 0.3606 0.3849; 0.8841 0.3621 0.1387; 0.9187 0.0944 0.7890; 0.8082 0.0796 0.5580; 0.9141 0.0992 0.3346; 0.8347 0.1103 0.0920; 0.6054 0.9074 0.8701; 0.6242 0.8415 0.6151; 0.6273 0.9009 0.3676; 0.6396 0.8870 0.1169; 0.6663 0.6674 0.8312; 0.6592 0.6393 0.3526; 0.5700 0.6586 0.0796; 0.6074 0.3827 0.8865; 0.6284 0.3768 0.6285; 0.6208 0.3199 0.3698; 0.6288 0.3956 0.1308; 0.6752 0.1542 0.8400; 0.5784 0.1273 0.6007; 0.5807 0.1438 0.1004; 0.3643 0.8592 0.8841; 0.3813 0.8580 0.6360; 0.3696 0.8473 0.3813; 0.3884 0.8610 0.1305; 0.4332 0.5944 0.8234; 0.3320 0.6042 0.5799; 0.4215 0.5908 0.2932; 0.3152 0.5885 0.0593; 0.3677 0.3648 0.8663; 0.3751 0.3395 0.6236; 0.3480 0.3537 0.3580; 0.3847 0.3621 0.1103; 0.4113 0.1081 0.8461; 0.3160 0.0861 0.5762; 0.4330 0.0886 0.3357; 0.3149 0.1027 0.0928; 0.1208 0.8799 0.8708; 0.1324 0.8944 0.6257; 0.1176 0.8941 0.3791; 0.1426 0.8845 0.1318; 0.1812 0.6538 0.8267; 0.0700 0.6546 0.5806; 0.1795 0.6556 0.3371; 0.0814 0.6353 0.0970; 0.1235 0.3933 0.8732; 0.1311 0.3951 0.6225; 0.1054 0.3974 0.3746; 0.1295 0.3450 0.1185; 0.1575 0.1425 0.8520; 0.0698 0.1581 0.5760; 0.1683 0.1487 0.3214"}}, "notes_on_the_results": {"doubts": ["In r²SCAN and HSE06 the polar cell lies 25 to 28% of the way from the pure phase to the tetragonal phase, so its piezoelectric constants can be far from an undistorted one's.", "Of two searches for the stress-free polar phase, before any neutral vacancy was added, the less distorted cell was kept, which lay 24% of the way to another phase or variant. The other, at 41%, was 36 meV per formula unit lower in r²SCAN+rVV10.", "In HSE06 the polar cell would deform if it were wholly free, so its permittivity is only that of a held cell.", "The polar phase's softest strain has a modulus of 36 GPa in r²SCAN+rVV10, 27 GPa in r²SCAN and 52 GPa in PBEsol, so the constants d that involve it are uncertain.", "The polar phase's ions don't respond linearly to fields of ±1 MV/cm in r²SCAN+rVV10, so its linear values may hold only for much smaller ones.", "In every method the tetragonal cell has distorted with the cell's own period, and only 22 to 33% of the Hf and Zr that could have eight bonds keep them. That can halve its permittivity."]}, "run_times": ["one phase's search with PET-MAD, and its r²SCAN+rVV10 relaxations in our DFT code, 3 runs (93 atoms): 1,332 to 3,067 s each on 4 vCPUs (AMD EPYC).", "one phase's search with PET-MAD, and its r²SCAN+rVV10 relaxations in our DFT code, 3 runs (93 atoms): 2,779 to 4,322 s each on 8 vCPUs (AMD EPYC).", "r²SCAN+rVV10 relaxations and responses to fields and strains, for 3 phases, in our DFT code (93 atoms): 3,336 s on 16 vCPUs (AMD EPYC).", "the phases relaxed again in r²SCAN, in our DFT code, with steps from PET-MAD (93 atoms): 185 s on 8 vCPUs (AMD EPYC).", "r²SCAN relaxations and responses to fields and strains, for 3 phases, in our DFT code (93 atoms): 1,750 s on 16 vCPUs (AMD EPYC).", "the phases relaxed again in PBEsol, in our DFT code, with steps from PET-MAD (93 atoms): 173 s on 8 vCPUs (AMD EPYC).", "PBEsol relaxations and responses to fields and strains, for 3 phases, in our DFT code (93 atoms): 1,224 s on 16 vCPUs (AMD EPYC).", "the phases relaxed again in LDA, in our DFT code, with steps from PET-MAD (93 atoms): 240 s on 8 vCPUs (AMD EPYC).", "LDA relaxations and responses to fields and strains, for 2 phases, in our DFT code (93 atoms): 564 s on 16 vCPUs (AMD EPYC).", "HSE06 relaxations and responses to fields and strains, for 3 phases, in our DFT code (93 atoms): 469 s on one H200."]}